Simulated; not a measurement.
{"formula": "RhAg8", "space_group": "I4/mmm", "property": "electric field gradients and quadrupole couplings", "method": {"name": "r²SCAN", "program": "dft", "known_error": "In our tests on 74 crystals, 83 quadrupole couplings of various elements lay typically 10% from the measured ones, and within 25% four times in five, though small ones can be far off."}, "notes": ["The gradients are for atoms at rest. Vzz is the tensor's principal value of largest size. A site's number counts its element's sites in the structure's order."], "caution": "Some of these results are doubtful; see the notes after them.", "values": {"sites": {"Rh": {"Vzz_1e21_V_per_m2": null}, "Ag1": {"Vzz_1e21_V_per_m2": 2.66, "asymmetry": 0.2, "Vzz_axis": "at right angles to c"}, "Ag2": {"Vzz_1e21_V_per_m2": -2.09, "asymmetry": 0.04, "Vzz_axis": "at right angles to c (along its bonds to Ag and Rh)"}}}, "structure": {"cell": {"a": 8.584, "c": 4.109}, "sites": [["Rh", "2a", 0, 0, 0], ["Ag", "8h", 0.3358, 0.3358, 0], ["Ag", "8i", 0.3305, 0, 0]], "relaxed_in": "r²SCAN", "starting_structure": "a calculated one from the Alexandria database"}, "ground_state": {"method": "r²SCAN", "program": "dft", "energy_above_hull_meV_per_atom": 76, "magnetic_order": "none"}, "notes_on_the_results": {"notes": ["In 10²¹ V/m², Vzz comes out as +0.02 (asymmetry 0.00) at Rh. That isn't given as a value, since it changes much with the k-points.", "By Löwdin's projections, Ag1's d orbitals hold 9.87 electrons, and dxy + dx²−y² − (dxz + dyz)/2 − dz² is 0.00, with z along the axis of Vzz; Ag2's d orbitals hold 9.88 electrons, and dxy + dx²−y² − (dxz + dyz)/2 − dz² is +0.01, with z along the axis of Vzz. These counts move charge from anions to cations, so they compare only between sites with like neighbours, and to about 0.03 electron. A positive imbalance makes Vzz more positive, but uneven p orbitals, which aren't counted, often outweigh it."]}, "run_times": {"this_property": ["r²SCAN single point with electric field gradients (9 atoms, 2,560 k-points): 24 s on 16 vCPUs (Intel Xeon).", "r²SCAN single point with electric field gradients (9 atoms, 1,296 k-points): 45 s on 4 vCPUs (Intel Xeon).", "r²SCAN single point (9 atoms, 648 k-points): 41 s on 4 vCPUs (Intel Xeon).", "Together these used 12 vCPU-minutes."]}}